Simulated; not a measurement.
{"formula": "FeCo3", "space_group": "Fm-3m", "property": "a calculation that gave no result", "of": {"calculation": "a search for hops corrected by DFT", "settings": {"ion": "Co", "by": "interstitial", "directions": 1}}, "method": {"name": "a search for hops corrected by DFT, for the crystal as relaxed in r²SCAN", "program": "UPET 0.3.1, and the DFT code"}, "notes": ["Those differ slightly, which adds to the error of any difference between the runs, and can by itself fail a check.", "The remaining notes are on the crystal's structure and ground state.", "r²SCAN puts the magnetic metals Cr, Fe and Co too low in energy beside many of their compounds, so one that has been made can seem unstable, most of all where that element is among its competing phases.", "r²SCAN can give a metal moments that are too large, or that the real one lacks, and can choose the wrong order."], "structure": {"cell": {"a": 5.634}, "sites": [["Fe", "4a", 0, 0, 0], ["Co", "4b", 0.5, 0.5, 0.5], ["Co", "8c", 0.25, 0.25, 0.25]], "relaxed_in": "r²SCAN", "starting_structure": "an ordered model of a disordered alloy, made by putting other elements into a structure from the Materials Project or the Crystallography Open Database and relaxing it with the learned potential PET-OMat"}, "ground_state": {"method": "r²SCAN", "program": "dft", "energy_above_hull_meV_per_atom": 29, "magnetic_order": "ferromagnetic"}, "notes_on_the_results": {"notes": ["No barrier is given for interstitial Co, since DFT didn't settle the interstitial in 10 steps from the learned potential's structure. The search ran in the learned potential PET-OMat, in a supercell of 64 atoms that repeats every 9.8 Å, with the crystal's lattice held. The interstitial is neutral, since the crystal is a metal. As the potential relaxes it in this supercell, without DFT, the interstitial can rest in several forms. Form A is spread out, with 3 Co atoms off their sites in place of 2, whose sites span 2.44 Å. Form B, which is 0.01 eV higher, is spread out, with 4 Co atoms off their sites in place of 3, whose sites span 3.98 Å. Form C, which is 0.19 eV higher, is a pair of Co atoms 2.02 Å apart that share one Co1 site. In r²SCAN, form C is the lowest, and form B is 0.22 eV higher and form A is 0.41 eV higher. Energies are counted from the interstitial's lowest form, and the potential's values, in the same supercell, are in brackets. Those, and the lengths of the hops, come from structures that the potential relaxed and DFT didn't. The interstitial's hops calculated in r²SCAN are one from form C to form A, of 1.00 Å along ⟨221⟩, with its saddle at 1.46 eV (0.19); one from form B to form A, of 0.95 Å, at 2.89 eV (0.02). DFT's steps broke off before they had settled the form that is 0.41 eV higher, the saddle at 2.89 eV and the saddle at 1.46 eV, so each of those energies is only the last step's, and is no result. The potential's own energies, on structures that it relaxed and DFT didn't, give 0.19 eV in this supercell. DFT has no energy for the saddle that limits the path, and each figure that it has comes from a run that broke down, so it is no result. The potential's own figures are also in doubt, since the interstitial's forms shift against each other by 0.20 eV between supercells of 64 and 256 atoms. Within one search, any second potential only recalculates the energies, with no atom moved, and its figures aren't given here."]}, "run_times": {"this_calculation": ["The learned potential PET-OMat, relaxations and nudged elastic bands for an interstitial's hops (65 atoms, at least 6 paths, minima and saddles relaxed again with 257 atoms): 9.0 min on 16 vCPUs (AMD EPYC).", "The learned potential PET-OMat, finite-difference Hessian to precondition DFT's steps, 5 runs (65 atoms): 45 to 55 s each on 4 vCPUs (AMD EPYC), summing to 4.0 min.", "r²SCAN single point, 33 runs (65 atoms, 5×5×5 k-mesh, spin-polarised): 6.3 to 10 min each on 32 vCPUs (AMD EPYC), summing to 4.5 h.", "r²SCAN single point, 13 runs (65 atoms, 5×5×5 k-mesh, spin-polarised): 3.2 to 13 min each on 16 vCPUs (AMD EPYC), summing to 1.9 h.", "r²SCAN single point, 2 runs (65 atoms, 5×5×5 k-mesh, spin-polarised): 2.5 to 2.8 h each on 16 vCPUs (AMD EPYC).", "Together these used 263 vCPU-hours."]}}